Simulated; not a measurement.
{"material": "amorphous SiO₂/largely crystalline HfO₂ with an oxide layer of 75% Mg and 25% Ta", "family": "dipole layers between amorphous silica and largely crystalline hafnia", "design": {"dopant": "Mg", "codopant": "Ta", "share": 25}, "added_cations_1e14_per_cm2": {"Mg": 5.44, "Ta": 1.81}, "method": "Learned potentials made this structure. NEP89 quenched the two films, and PET-MAD relaxed them, and then, with every mass set to 25 u, melted the middle of the stack at 5000 K, held it at 3200 K for 4.5 ps, cooled it to 1400 K in 9 ps and then to 100 K, and relaxed it. r²SCAN at 500 eV (PAW, Γ point, dipole correction) then relaxed it for up to 12 steps, towards 0.12 eV/Å. Atoms tagged 0 stayed where the potentials put them, and those tagged 2 moved as one body. The undoped stacks' and crystalline oxides' values were calculated beforehand in the DFT code, with the same PAW files. A threshold shift is the vacuum step of a blank, which is the same stack with a layer of HfO₂, less this stack's.", "check_against_measurements": "This method missed its check: for six elements, differences between mean shifts were 0.32 V off, where 0.25 was allowed and predicting no change gives 0.44. That supports a large change's direction, and not its size. The other quantities are unchecked.", "limits": "There is no silicon channel, gate metal or fixed charge, and the layer was put at the interface by hand. The potentials have no explicit long-range electrostatics. PET-MAD's energies favour large dipoles more than r²SCAN's do, so it probably exaggerates differences between layers. The slab's free faces can set its gap. The melt's height is fixed by an assumed volume for each oxide, which the added thickness mostly repeats.", "note": "This is one small glass. Its step scatters from glass to glass by 0.6 to 1.2 V, depending on the layer, so only the mean of many is a prediction. A state's shares are as the DFT code divides it among the atoms, and another division would give other shares.", "zero_of_the_shifts": "The blank only adds HfO₂ to HfO₂, which should shift nothing, yet its vacuum step lies 0.26 ± 0.05 V from that of the stack with no layer, for an unknown cause. So the zero of these shifts is unsure by about that much, and those from the blank were mostly more negative than the measured ones.", "threshold_shift_of_all_cells_V": {"mean": -0.267, "standard_error": 0.081, "cells": 128, "mean_from_the_stack_with_no_layer": -0.003}, "r2SCAN": {"vacuum_step_hafnia_less_silica_eV": -0.564, "slab_gap_eV": 4.078, "highest_filled_state_shares": {"Si": 0.0, "O": 0.95, "Hf": 0.05, "Ta": 0.0, "Mg": 0.0}, "lowest_empty_state_shares": {"Si": 0.01, "O": 0.35, "Hf": 0.08, "Ta": 0.56, "Mg": 0.01}, "threshold_shift_V": -1.041, "largest_force_left_eV_per_angstrom": 0.101, "dopants": {"Mg": {"effective_coordination_number": 4.14, "oxygen_bond_angstrom": 2.028, "share_of_its_oxygens_on_Si": 0.75, "share_of_its_oxygens_on_Hf": 0.4}, "Ta": {"effective_coordination_number": 5.39, "oxygen_bond_angstrom": 1.967, "share_of_its_oxygens_on_Si": 0.36, "share_of_its_oxygens_on_Hf": 0.45}}, "Si_O_Si_bridges": 40, "oxygens_on_one_Si": 17, "O_O_bonds": 0}, "structure_from_the_learned_potentials": {"cell_angstrom": [10.5, 10.5, 29.0], "elements": "Si Si O O Si O O Si O Si Si Si O O O O Si Si O O O O Si O O O O O Si O Si O O O O O Si O Si O Si O O O O O O O O O Si O Si Si Si Si O Si O O O O O Si Si O O O O O O Si O Hf O Hf O O O O O O O O O Hf O Hf Hf O O O O O O Hf Hf O Hf Hf O O O O O O Hf Hf O Hf Hf Hf O O Hf O Hf O O Hf O Hf O O Hf Hf O Hf O O O O O O Hf O O O O Hf O Hf O O Ta O O Mg O O O Mg Mg O O Mg O O O O Ta Mg Mg", "tags": "0110000100011010001011010101101001010110101110000001011100011110110101012221211111212112122112121111211222211121222122222222121122211122112211111111111111111111111", "positions_angstrom": [[4.136, 7.156, 6.548], [8.463, 9.614, 12.816], [7.441, 2.408, 11.158], [8.192, 3.64, 8.866], [0.783, 10.255, 6.2], [3.46, 0.611, 9.232], [5.888, 6.121, 8.767], [3.972, 9.086, 15.032], [10.328, 5.417, 8.145], [1.398, 2.364, 6.694], [1.23, 7.497, 6.119], [8.969, 5.103, 12.725], [9.968, 8.964, 12.255], [1.045, 3.868, 6.27], [2.78, 2.683, 10.526], [9.166, 0.664, 9.065], [3.33, 0.616, 7.625], [4.938, 7.411, 9.164], [3.887, 7.653, 15.863], [4.761, 0.127, 7.086], [6.515, 3.64, 13.351], [5.505, 6.004, 14.438], [5.347, 4.935, 7.745], [3.29, 0.083, 11.696], [4.253, 4.158, 8.654], [1.819, 8.742, 18.613], [7.31, 9.97, 7.301], [1.581, 6.248, 9.719], [10.47, 7.57, 11.632], [4.71, 5.647, 6.429], [8.455, 3.423, 10.433], [0.608, 2.029, 8.075], [0.932, 1.259, 5.565], [1.088, 0.698, 10.339], [3.703, 7.352, 8.107], [3.302, 5.17, 11.113], [5.804, 9.42, 7.369], [5.184, 3.415, 11.071], [2.166, 3.397, 15.209], [8.168, 1.87, 6.92], [10.476, 1.519, 9.492], [9.794, 10.191, 6.796], [8.614, 0.662, 12.846], [7.489, 4.424, 15.914], [1.683, 7.663, 11.752], [0.265, 6.257, 5.676], [1.03, 7.616, 7.749], [5.348, 8.243, 6.301], [2.071, 10.156, 7.218], [5.714, 8.797, 8.873], [7.937, 3.423, 7.293], [9.938, 2.667, 10.541], [8.584, 0.428, 7.543], [2.692, 1.046, 10.564], [3.872, 3.874, 10.283], [2.685, 6.637, 10.807], [6.418, 3.913, 7.116], [10.377, 4.962, 6.583], [2.784, 7.264, 5.691], [4.084, 7.49, 10.562], [10.047, 6.322, 12.51], [8.412, 4.85, 11.187], [4.688, 2.136, 17.838], [0.256, 6.779, 8.914], [6.522, 4.694, 14.579], [7.106, 8.98, 12.185], [2.973, 2.084, 6.995], [9.916, 7.511, 10.069], [0.846, 8.879, 5.349], [0.699, 2.66, 15.239], [8.918, 4.305, 6.338], [6.153, 2.648, 12.13], [3.554, 0.334, 23.587], [10.174, 7.332, 22.124], [6.04, 2.082, 21.823], [8.611, 5.558, 19.536], [6.037, 5.581, 21.831], [1.867, 5.958, 18.521], [7.211, 6.827, 18.978], [6.543, 1.651, 16.099], [4.77, 5.735, 17.65], [4.885, 8.764, 13.732], [0.788, 9.08, 21.831], [7.654, 3.93, 18.778], [0.786, 5.582, 21.837], [3.935, 5.595, 15.674], [7.874, 5.751, 13.799], [2.261, 2.083, 23.215], [5.837, 0.328, 17.534], [8.802, 3.831, 23.592], [8.763, 2.087, 21.628], [4.703, 10.338, 15.794], [9.929, 0.523, 20.003], [3.516, 2.089, 21.631], [7.22, 1.476, 18.552], [10.173, 3.832, 22.12], [3.654, 2.098, 19.548], [9.836, 5.42, 17.77], [0.826, 3.988, 18.188], [8.833, 2.148, 19.484], [6.038, 9.081, 21.828], [9.881, 9.192, 17.928], [9.986, 3.906, 19.982], [3.514, 9.08, 21.635], [3.552, 3.831, 23.59], [8.76, 5.581, 21.635], [2.26, 5.58, 23.22], [3.529, 9.223, 19.56], [2.309, 0.528, 19.631], [0.396, 7.361, 18.162], [2.259, 9.08, 23.219], [0.717, 0.163, 18.444], [8.802, 0.334, 23.582], [8.801, 7.332, 23.593], [7.508, 9.08, 23.216], [10.017, 7.069, 19.894], [10.176, 0.332, 22.115], [6.361, 3.83, 23.641], [3.511, 5.581, 21.633], [7.51, 2.083, 23.212], [3.551, 7.331, 23.588], [4.926, 0.332, 22.117], [6.363, 0.334, 23.641], [1.111, 3.83, 23.647], [3.61, 5.457, 19.447], [7.508, 5.58, 23.218], [2.324, 4.043, 16.727], [6.397, 3.232, 17.271], [1.113, 0.333, 23.642], [1.111, 7.334, 23.651], [6.36, 7.332, 23.644], [0.932, 0.798, 13.251], [7.308, 9.46, 17.198], [4.822, 0.352, 19.926], [4.923, 3.831, 22.116], [8.762, 9.078, 21.633], [2.288, 3.617, 19.464], [10.093, 10.419, 15.643], [0.788, 2.084, 21.828], [4.923, 7.33, 22.118], [4.309, 7.299, 19.956], [6.053, 7.46, 17.593], [4.771, 3.859, 19.993], [1.923, 0.605, 16.923], [1.27, 0.764, 15.136], [10.017, 7.422, 16.191], [5.174, 3.897, 15.567], [1.818, 9.679, 12.641], [2.616, 4.742, 14.408], [4.893, 9.044, 18.088], [9.619, 3.796, 13.279], [4.98, 1.692, 14.808], [9.943, 1.993, 12.818], [3.023, 2.061, 14.84], [8.322, 8.922, 14.333], [8.783, 5.873, 15.953], [10.376, 2.168, 18.073], [7.348, 7.287, 16.081], [5.534, 1.352, 12.84], [2.464, 9.619, 14.563], [8.885, 8.988, 16.195], [6.646, 7.662, 13.916], [5.293, 9.982, 12.265]]}, "structure_after_r2SCAN": {"cell_angstrom": [10.5, 10.5, 29.0], "elements": "Si Si O O Si O O Si O Si Si Si O O O O Si Si O O O O Si O O O O O Si O Si O O O O O Si O Si O Si O O O O O O O O O Si O Si Si Si Si O Si O O O O O Si Si O O O O O O Si O Hf O Hf O O O O O O O O O Hf O Hf Hf O O O O O O Hf Hf O Hf Hf O O O O O O Hf Hf O Hf Hf Hf O O Hf O Hf O O Hf O Hf O O Hf Hf O Hf O O O O O O Hf O O O O Hf O Hf O O Ta O O Mg O O O Mg Mg O O Mg O O O O Ta Mg Mg", "tags": "0110000100011010001011010101101001010110101110000001011100011110110101012221211111212112122112121111211222211121222122222222121122211122112211111111111111111111111", "positions_angstrom": [[4.136, 7.156, 6.548], [8.553, 9.694, 12.768], [7.487, 2.474, 11.155], [8.192, 3.64, 8.866], [0.783, 10.255, 6.2], [3.46, 0.611, 9.232], [5.888, 6.121, 8.767], [4.112, 9.216, 15.018], [10.328, 5.417, 8.145], [1.398, 2.364, 6.694], [1.23, 7.497, 6.119], [9.046, 5.168, 12.678], [10.051, 9.022, 12.228], [1.045, 3.868, 6.27], [2.817, 2.683, 10.542], [9.166, 0.664, 9.065], [3.33, 0.616, 7.625], [4.938, 7.411, 9.164], [3.981, 7.79, 15.848], [4.761, 0.127, 7.086], [6.572, 3.753, 13.323], [5.65, 6.14, 14.452], [5.347, 4.935, 7.745], [3.356, 0.089, 11.677], [4.253, 4.158, 8.654], [2.017, 8.928, 18.67], [7.31, 9.97, 7.301], [1.58, 6.25, 9.724], [10.525, 7.627, 11.601], [4.71, 5.647, 6.429], [8.51, 3.466, 10.424], [0.608, 2.029, 8.075], [0.932, 1.259, 5.565], [1.108, 0.699, 10.327], [3.703, 7.352, 8.107], [3.296, 5.17, 11.109], [5.804, 9.42, 7.369], [5.228, 3.478, 11.056], [2.334, 3.532, 15.162], [8.168, 1.87, 6.92], [10.486, 1.514, 9.491], [9.794, 10.191, 6.796], [8.716, 0.738, 12.759], [7.694, 4.531, 15.844], [1.733, 7.707, 11.724], [0.265, 6.257, 5.676], [1.03, 7.616, 7.749], [5.348, 8.243, 6.301], [2.071, 10.156, 7.218], [5.714, 8.797, 8.873], [7.937, 3.423, 7.293], [9.984, 2.702, 10.507], [8.584, 0.428, 7.543], [2.712, 1.051, 10.571], [3.89, 3.884, 10.287], [2.695, 6.64, 10.802], [6.418, 3.913, 7.116], [10.377, 4.962, 6.583], [2.784, 7.264, 5.691], [4.096, 7.482, 10.557], [10.138, 6.37, 12.477], [8.488, 4.914, 11.139], [4.934, 2.307, 17.81], [0.256, 6.779, 8.914], [6.654, 4.811, 14.558], [7.204, 9.05, 12.135], [2.973, 2.084, 6.995], [9.937, 7.555, 10.052], [0.846, 8.879, 5.349], [0.863, 2.801, 15.137], [8.918, 4.305, 6.338], [6.208, 2.738, 12.122], [3.797, 0.552, 23.558], [10.417, 7.55, 22.094], [6.283, 2.3, 21.794], [8.852, 5.754, 19.515], [6.281, 5.799, 21.801], [2.123, 6.152, 18.42], [7.434, 7.015, 19.001], [6.736, 1.777, 16.035], [4.998, 5.913, 17.633], [5.019, 8.865, 13.723], [1.032, 9.298, 21.802], [7.907, 4.116, 18.74], [1.03, 5.8, 21.808], [4.096, 5.739, 15.691], [7.96, 5.843, 13.732], [2.504, 2.301, 23.186], [6.068, 0.481, 17.485], [9.046, 4.049, 23.563], [9.006, 2.305, 21.599], [4.86, 10.466, 15.772], [10.155, 0.722, 19.975], [3.759, 2.307, 21.602], [7.489, 1.66, 18.458], [10.417, 4.05, 22.091], [3.914, 2.311, 19.525], [10.057, 5.61, 17.74], [1.06, 4.188, 18.194], [9.074, 2.351, 19.445], [6.282, 9.299, 21.799], [10.117, 9.373, 17.841], [10.232, 4.109, 19.957], [3.758, 9.298, 21.606], [3.795, 4.049, 23.561], [9.004, 5.799, 21.606], [2.503, 5.798, 23.191], [3.765, 9.429, 19.538], [2.568, 0.757, 19.547], [0.63, 7.548, 18.106], [2.503, 9.298, 23.189], [0.944, 0.334, 18.44], [9.046, 0.552, 23.553], [9.044, 7.55, 23.564], [7.752, 9.298, 23.187], [10.265, 7.261, 19.838], [10.42, 0.55, 22.086], [6.604, 4.048, 23.612], [3.754, 5.799, 21.604], [7.754, 2.301, 23.183], [3.794, 7.549, 23.559], [5.17, 0.55, 22.088], [6.607, 0.552, 23.612], [1.354, 4.048, 23.618], [3.85, 5.663, 19.422], [7.752, 5.798, 23.189], [2.505, 4.12, 16.7], [6.654, 3.363, 17.238], [1.357, 0.551, 23.612], [1.354, 7.552, 23.622], [6.604, 7.55, 23.615], [1.069, 0.877, 13.173], [7.515, 9.593, 17.164], [5.068, 0.558, 19.904], [5.166, 4.049, 22.087], [9.006, 9.296, 21.604], [2.545, 3.839, 19.446], [10.225, 10.567, 15.51], [1.032, 2.302, 21.799], [5.167, 7.548, 22.088], [4.559, 7.506, 19.924], [6.279, 7.63, 17.613], [5.025, 4.076, 19.958], [2.05, 0.682, 16.833], [1.434, 0.91, 15.055], [10.218, 7.578, 16.119], [5.358, 4.039, 15.577], [1.897, 9.7, 12.637], [2.781, 4.899, 14.403], [5.094, 9.222, 18.051], [9.686, 3.859, 13.23], [5.138, 1.819, 14.798], [10.046, 2.056, 12.828], [3.185, 2.193, 14.783], [8.43, 9.017, 14.29], [8.976, 6.001, 15.936], [10.622, 2.366, 18.053], [7.54, 7.384, 16.095], [5.607, 1.433, 12.826], [2.613, 9.75, 14.524], [9.085, 9.134, 16.129], [6.765, 7.771, 13.902], [5.39, 10.069, 12.245]]}, "run_times": ["melt and quench of 2 cells with the learned potential PET-MAD, 64 runs (163 atoms): 2,509 to 5,820 s each on 4 vCPUs (AMD EPYC, Intel Xeon).", "r²SCAN relaxation, 128 runs (163 atoms): 96 to 949 s each on 16 vCPUs (AMD EPYC, Intel Xeon).", "HSE06 single point, 4 runs (163 atoms): 372 to 1,101 s each on 16 vCPUs (AMD EPYC, Intel Xeon)."]}